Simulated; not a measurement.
{"formula": "Al10Ge2O19", "space_group": "Cmc2_1", "property": "band gap under pressure", "method": {"name": "r²SCAN, from cells of slightly less and more volume with the shape and atoms relaxed, at 0 K", "program": "dft", "known_error": "In our tests of r²SCAN on nine mostly stiff crystals without moments, the gap's dE/d ln V was on average 1.0 eV from the measured one and its dE/dP 7 meV per GPa, though a soft crystal's error per GPa can be many times that."}, "notes": ["The remaining notes are on the crystal's structure and ground state.", "The gap in r²SCAN is typically 20 to 30% too narrow, by our tests."], "caution": "Some of these results are doubtful; see the notes after them.", "values": {"gap_slope_with_pressure_meV_per_GPa": null, "gap_slope_with_log_volume_eV": null, "least_direct_gap_slope_with_log_volume_eV": null, "hydrostatic_bulk_modulus_GPa": 152}, "structure": {"cell": {"a": 5.866, "b": 30.504, "c": 7.754}, "sites": [["Al", "4a", 0, 0.0236, 0], ["Al", "4a", 0, 0.0986, 0.3449], ["Al", "4a", 0, 0.2767, 0.0299], ["Al", "4a", 0, 0.3557, 0.3635], ["Al", "4a", 0, 0.4016, 0.8438], ["Al", "4a", 0, 0.4716, 0.5138], ["Al", "8b", 0.2431, 0.4411, 0.1712], ["Al", "8b", 0.2472, 0.3147, 0.6992], ["Ge", "4a", 0, 0.118, 0.9658], ["Ge", "4a", 0, 0.2552, 0.3871], ["O", "4a", 0, 0.0257, 0.6053], ["O", "4a", 0, 0.0758, 0.1267], ["O", "4a", 0, 0.0982, 0.7579], ["O", "4a", 0, 0.1535, 0.2719], ["O", "4a", 0, 0.2254, 0.139], ["O", "4a", 0, 0.282, 0.5899], ["O", "4a", 0, 0.3033, 0.2409], ["O", "4a", 0, 0.3428, 0.8011], ["O", "4a", 0, 0.4022, 0.2446], ["O", "4a", 0, 0.4275, 0.6506], ["O", "4a", 0, 0.4753, 0.0988], ["O", "8b", 0.2447, 0.1524, 0.9885], ["O", "8b", 0.2468, 0.0893, 0.4586], ["O", "8b", 0.2463, 0.2764, 0.8996], ["O", "8b", 0.249, 0.468, 0.3876]], "relaxed_in": "r²SCAN", "starting_structure": "a calculated one from the Materials Project"}, "ground_state": {"method": "r²SCAN", "program": "dft", "energy_above_hull_meV_per_atom": 67, "band_gap_eV": 3.02, "magnetic_order": "none"}, "notes_on_the_results": {"notes": ["With 2% less and more volume (steps of 0.02 in ln V), and the shape and atoms relaxed, the pressure changes by +3.06 and −3.01 GPa, which is a bulk modulus of 152 GPa. Each 1% of volume changes a by 0.14%, b by 0.45% and c by 0.40%.", "The r²SCAN gap changes by +252 meV when squeezed and by −203 meV when stretched. Those make no single slope. The squeezed side alone gives a dE/d ln V of −12.60 eV and the stretched side −10.17, and neither counts as a result.", "The least direct gap changes by +249 meV when squeezed and by −203 meV when stretched. Those make no single slope. The squeezed side alone gives a dE/d ln V of −12.45 eV and the stretched side −10.15, and neither counts as a result."]}, "run_times": {"this_property": ["r²SCAN relaxation in a fixed cell, 8 runs (62 atoms, 60 k-points): from 32 s (1 step) to 1.7 min (6 steps) on 16 vCPUs (AMD EPYC), summing to 9.7 min.", "r²SCAN single point with band energies, 3 runs (62 atoms, 20 k-points, bands at 22 k-points): 24 to 27 s each on 16 vCPUs (AMD EPYC), summing to 77 s.", "Together these used 2.9 vCPU-hours."]}}